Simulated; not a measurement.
{"formula": "Hg2Mo2O7", "space_group": "P-1", "property": "dielectric response", "method": {"name": "r²SCAN perturbation theory, at 0 K", "program": "dft", "known_error": "In our tests against measurements, in r²SCAN, electronic permittivities over 5, in transition metals' compounds, were typically 16% too high (12 crystals), and static ones under 20 in those compounds were 13% off (10, mostly measured at room temperature)."}, "notes": ["The indices and the reflectance, at normal incidence, hold well below the gap and above the vibrations, and the polarisability is by Clausius and Mossotti's relation. A single permittivity is a mean over directions, and the single index and the reflectance follow from the mean electronic permittivity. The principal indices are listed lowest first, and the birefringence is their spread.", "Tensors have x along a and y in the plane of a and b, and a Born tensor is that of the atom at its site's listed position, with a row for each direction of the field. An element's sites are numbered in the structure's order.", "The listed frequencies are harmonic, at Γ and transverse, with each degenerate set given once. Stability away from Γ wasn't calculated.", "The values leave out spin–orbit coupling.", "The remaining notes are on the crystal's structure and ground state.", "The gap in r²SCAN is typically 20 to 30% too narrow, by our tests."], "caution": "Some of these results are doubtful; see the notes after them.", "values": {"static_permittivity": 15.6, "electronic_permittivity": 5.39, "ionic_permittivity": 10.2, "refractive_index": 2.32, "principal_refractive_indices": [2.085, 2.225, 2.624], "birefringence": 0.539, "reflectance_below_the_gap": 0.158, "electronic_polarisability_Å3_per_formula_unit": 23.6, "static_permittivity_tensor": [[19.4, 4.8, 3.8], [4.8, 15.5, 2.6], [3.8, 2.6, 12.0]], "electronic_permittivity_tensor": [[5.92, 0.15, 1.2], [0.15, 4.88, -0.13], [1.2, -0.13, 5.38]], "born_charges_e": [{"site": "Hg1", "mean": 1.63, "tensor": [[1.83, -0.43, 0.86], [0.1, 1.04, 0.01], [0.63, -0.24, 2.04]]}, {"site": "Hg2", "mean": 1.8, "tensor": [[2.09, -0.18, 0.84], [-0.12, 1.17, -0.06], [0.7, -0.29, 2.13]]}, {"site": "Mo1", "mean": 6.41, "tensor": [[7.08, 1.94, 0.96], [0.37, 6.65, -0.88], [1.42, 0.77, 5.52]]}, {"site": "Mo2", "mean": 6.54, "tensor": [[7.54, 0.86, 0.16], [0.74, 6.78, -0.06], [1.66, -0.2, 5.29]]}, {"site": "O1", "mean": -2.86, "tensor": [[-4.27, -1.06, -1.07], [-0.88, -1.61, 0.25], [-1.38, -0.39, -2.71]]}, {"site": "O2", "mean": -2.18, "tensor": [[-1.92, 1.34, -0.18], [1.44, -3.85, -0.18], [-0.25, -0.05, -0.77]]}, {"site": "O3", "mean": -2.98, "tensor": [[-3.54, -2.56, -2.06], [-2.07, -3.1, -1.7], [-1.87, -1.86, -2.31]]}, {"site": "O4", "mean": -1.71, "tensor": [[-1.12, -0.28, 0.66], [-0.23, -1.41, 0.88], [0.24, 1.0, -2.62]]}, {"site": "O5", "mean": -1.74, "tensor": [[-1.27, -0.27, 0.9], [-0.2, -1.19, 0.7], [0.77, 0.53, -2.76]]}, {"site": "O6", "mean": -2.04, "tensor": [[-1.88, 1.34, -0.25], [1.59, -3.23, 0.47], [-0.62, 0.55, -1.02]]}, {"site": "O7", "mean": -2.86, "tensor": [[-4.54, -0.7, -0.83], [-0.74, -1.25, 0.56], [-1.31, 0.18, -2.79]]}], "infrared_active_frequencies_cm-1": [44, 51, 62, 69, 101, 113, 153, 156, 169, 195, 211, 242, 252, 277, 288, 311, 323, 355, 364, 375, 394, 428, 453, 534, 650, 767, 801, 905, 924, 955], "permittivity_that_each_adds": [1.52, 0.1, 0.02, 0.44, 0.27, 1.68, 0.02, 0.1, 0.1, 0.03, 0.0, 0.14, 0.15, 0.92, 0.08, 0.22, 0.88, 0.11, 0.18, 0.08, 0.17, 0.23, 0.08, 1.85, 0.01, 0.38, 0.32, 0.0, 0.12, 0.0], "other_optical_frequencies_cm-1": [35, 44, 58, 62, 69, 73, 95, 118, 135, 148, 166, 189, 202, 214, 236, 243, 269, 288, 304, 332, 361, 376, 389, 421, 460, 485, 611, 679, 714, 797, 886, 939, 976], "highest_polar_longitudinal_frequency_cm-1": 972}, "structure": {"cell": {"a": 7.075, "b": 7.173, "c": 8.173, "alpha": 64.68, "beta": 66.87, "gamma": 67.11}, "sites": [["Hg", "2i", 0.1259, 0.3249, 0.3792], ["Hg", "2i", 0.3172, 0.173, 0.6335], ["Mo", "2i", 0.2004, 0.6219, 0.8787], ["Mo", "2i", 0.3098, 0.8728, 0.1367], ["O", "2i", 0.0344, 0.5, 0.8364], ["O", "2i", 0.0963, 0.0955, 0.1646], ["O", "2i", 0.2031, 0.7855, 0.0094], ["O", "2i", 0.2685, 0.6836, 0.3548], ["O", "2i", 0.3234, 0.7524, 0.6536], ["O", "2i", 0.3991, 0.3923, 0.9458], ["O", "2i", 0.4692, 0.0455, 0.8487]], "relaxed_in": "r²SCAN", "starting_structure": "a calculated one from the Materials Project"}, "ground_state": {"method": "r²SCAN", "program": "dft", "energy_above_hull_meV_per_atom": 0, "magnetic_order": "none"}, "notes_on_the_results": {"notes": ["The k-mesh may be coarse for the vibrations. It wasn't refined further, since a small error in their forces would change the static permittivity by under 4%.", "Of the 10.2 that the ions add to the mean permittivity, 1.85 comes from the vibration at 534 cm⁻¹ (kinetic energy 93% O), 1.68 from that at 113 cm⁻¹ (56% O, 25% Hg and 19% Mo) and 1.52 from that at 44 cm⁻¹ (44% Hg, 36% Mo and 20% O). The polar vibrations' mean frequency, weighted by what each adds and taken over inverse squares, is 94 cm⁻¹.", "The lowest optical vibration's kinetic energy is 86% Hg, and the highest one's 94% O.", "The structure's symmetry forbids piezoelectricity."]}, "run_times": {"this_property": ["r²SCAN DFPT Γ-point phonons, permittivity and Born charges with their ground state (22 atoms, 48 k-points, further k-points of its own for the field's response): 3.6 min on 16 vCPUs (Intel Xeon)."]}}